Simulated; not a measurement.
{"formula": "Sr2Mg15Ag2", "space_group": "R-3m", "property": "orbital make-up of the electronic states", "method": {"name": "r²SCAN, with Löwdin's projections of the states", "program": "our DFT code", "known_error": "In our tests on 61 crystals, our DFT code and VASP agreed within 0.05 eV on a centre and 1 point on a share nine times in ten, but another choice of orbitals often changes a share by 10 to 60% of itself, and typically moves a centre by 0.1 eV, or by 0.3 for an early metal's d and 0.7 for a metal's p."}, "notes": ["Our DFT code projects the states on free atoms' orbitals, made orthogonal by Löwdin's method, and our own script averages over energy, so counts and shares are approximate.", "A shell's centre is the mean energy of the middle 80% of its filled states, over all its element's atoms, and its marks are the means around their 10% and 90% points. Its count includes its share of the bonds, so a formally empty shell has one too.", "Energies are from the Fermi level, and states are counted down to −12 eV. A shell may have gaps between its marks, so its centre is a mean and needn't be a level. Weight in a distant band can pull a mark far out, and the centre too.", "Densities of states are of both spins, and are converged to about 5%, except beside narrow peaks and in dips. Those at the Fermi level are averaged over about 0.1 eV, so beside a steep edge they take in its tail.", "The empty d shell of Sr is projected on for the shares, and not for the counts.", "The d shell of Sr is wide enough to take in part of the neighbours' states, so its weight at the Fermi level can be too high."], "caution": "Some of these results are doubtful; see the notes after them.", "values": {"filled_shells": {"Ag 4d": {"electrons_per_atom": 9.9, "centre_eV": -4.73, "lower_mark_eV": -5.1, "upper_mark_eV": -4.0}}, "states_at_the_fermi_level_per_eV_per_atom": 0.46, "mean_states_per_eV_per_atom_in_ranges_from_the_fermi_level": {"−1.5 to 0 eV": 0.44, "−0.3 to 0 eV": 0.46, "0 to 0.3 eV": 0.44, "0 to 1.5 eV": 0.37}, "shares_at_the_fermi_level_percent": {"Sr 4d": 28, "Ag 4d": 1, "the rest": 72}, "states_at_the_fermi_level_per_eV_per_atom_of_its_element": {"Sr 4d": 1.22, "Ag 4d": 0.03}}, "structure": {"cell": {"a": 10.351, "c": 15.195}, "sites": [["Sr", "6c", 0, 0, 0.3342], ["Mg", "9d", 0.5, 0, 0.5], ["Mg", "18f", 0.2899, 0, 0], ["Mg", "18h", 0.1648, 0.8352, 0.1803], ["Ag", "6c", 0, 0, 0.0973]], "relaxed_in": "r²SCAN", "starting_structure": "a calculated one from the Alexandria database"}, "ground_state": {"method": "r²SCAN", "program": "our DFT code", "energy_above_hull_meV_per_atom": 61, "magnetic_order": "none"}, "notes_on_the_results": {"notes": ["Within 1.5 eV of the Fermi level the density of states, per eV and atom and averaged over about 0.1 eV, is highest (0.50) at −0.55 eV. Within 1.5 eV of the Fermi level it is lowest (0.25) at +1.00 eV.", "The rest of the states lies in shells that aren't named, such as most elements' outer s, or in no orbital, as between the atoms. At the Fermi level it is so large that the named shells are a poor description. Most metals' empty p shells aren't projected on, so their neighbours' counts and shares take in part of that weight."]}, "run_times": {"this_property": ["Our DFT code, r²SCAN single point with density of states, 2 runs (19 atoms, 5×5×5 k-mesh, 9×9×9 k-mesh for the density of states): 59 to 72 s each on 16 vCPUs (Intel Xeon).", "Of these, the runs added for the analysis of the shells (methods run: r²SCAN) used 16 vCPU-minutes.", "Of these, the runs added for the analysis of the Fermi level (methods run: r²SCAN) used 19 vCPU-minutes.", "A calculation may also rest on runs that weren't added for it."]}}